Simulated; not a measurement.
{"material": "amorphous Y₄₄Zr₃₆Ta₂₀ oxide", "family": "amorphous high-κ oxides", "design": {"base": "Y", "second": "Zr", "second_percent": 36, "third": "Ta", "third_percent": 20, "fourth": null, "fourth_percent": 0, "nitrogen": 0}, "nominal_atomic_percent": {"O": 65.28, "Ta": 6.94, "Y": 15.28, "Zr": 12.5}, "method": "One cell of this glass, which learned potentials quenched from the melt and DFT then relaxed. One cell's values scatter about the glass's. Springs kept the hot anions from pairing. So fast a quench leaves more disorder than a real glass has, and the composition may really crystallise or unmix. VASP then calculated the cells in r²SCAN+rVV10 at one k-point, without spin. A cell counts as relaxed if no force is over 0.15 eV/Å. A learned potential proposes how the ions follow a strain or a field, and directions in which it slides are pinned. That can leave one cell's modulus a fifth too high. The moduli are Voigt's averages, an upper bound. Neighbours are counted within 1.32 times the cation's usual distance to its three nearest anions, and their means are over the cations. The mean bond length averages each kind of bond's median. The formation energy is from the elements' crystals and molecules, whose runs had their own cutoff and k-meshes, with no correction. The electrons' responses are plain r²SCAN's. The spectrum is of independent electrons on a finer mesh, with the empty bands raised by HSE06's shift. Tauc's line is fitted where α is 30,000 to 200,000 per cm, and no gap is given where it ends well below the cells' lowest transitions. The index is at 633 nm, from ε∞ in a finite field, with that spectrum's dispersion.", "check_against_measurements": {"summary": "Against measurements on dense films and bulk glasses of oxides and oxynitrides, this method's mean error, and its root-mean-square error in a change, were: density 1% low and 5% (45 cases); Young's modulus 18% low and 21% (29 cases); index 1% high and 3% (34 cases); dielectric constant κ 3% low and 37% (76 cases); Tauc gap 13% low and 23% (31 cases, and 1 with no value). Over amorphous materials of all sorts, they were 1% high and 2% for 50 bond lengths, and 1% high and 13% for 53 coordination numbers. No formation energy or thermal conductivity was compared.", "properties": {"density": {"bar": "met", "least_change_taken_as_resolved": "12%"}, "Young's modulus": {"bar": "missed, with an error in a change of 21% (23% among films), against a bar of 11% and 64% for predicting no change", "least_change_taken_as_resolved": "26%"}, "refractive index": {"bar": "missed, with an error in a change of 4.1% among films, against a bar of 3.5% and 19% for predicting no change", "least_change_taken_as_resolved": "7%"}, "dielectric constant κ": {"bar": "missed, with an error in a change of 37% (45% among films), against a bar of 15% and 90% for predicting no change", "least_change_taken_as_resolved": "57%"}, "Tauc gap": {"bar": "missed, with an error in a change of 23%, against a bar of 9% and 39% for predicting no change", "least_change_taken_as_resolved": "26%"}, "mean bond length": {"bar": "missed, with an error in a change of 2.7% among films, against a bar of 2% and 22% for predicting no change", "least_change_taken_as_resolved": "4%"}, "mean coordination number": {"bar": "missed, with an error in a change of 13% (15% among films), against a bar of 10% and 69% for predicting no change", "least_change_taken_as_resolved": "17%"}}}, "known_limit": "In the comparison with measurements, five of nine films with much La or Zr had a calculated κ of 1.6 to 1.8 times the measured one, though two of LaLuO₃ had a third too little. So a rise in κ that comes from adding either may not be real.", "atoms_in_the_cell": {"O": 65, "Ta": 6, "Y": 16, "Zr": 13}, "density_g_per_cm3": 6.093, "youngs_modulus_gpa": 133.855, "mean_coordination": 6.714, "mean_bond_length_angstrom": 2.205, "formation_energy_ev_per_atom": -3.685, "bulk_modulus_gpa": 127.594, "shear_modulus_gpa": 50.505, "failures": [], "structure_from_the_learned_potential": {"cubic_cell_side_angstrom": 10.904, "positions_angstrom": {"O": [[2.836, 5.046, 4.467], [10.494, 9.531, 5.712], [8.234, 4.032, 6.773], [0.794, 0.521, 7.797], [2.487, 6.842, 8.261], [9.197, 6.602, 5.96], [5.075, 10.222, 6.311], [3.272, 1.009, 1.156], [5.389, 7.697, 2.06], [0.746, 1.338, 0.037], [7.514, 2.475, 9.053], [3.495, 1.348, 7.024], [5.035, 6.992, 10.181], [10.588, 6.755, 0.23], [4.023, 3.918, 6.393], [2.802, 0.35, 9.532], [7.39, 9.765, 4.04], [10.685, 3.57, 8.493], [1.947, 10.616, 3.528], [6.549, 4.588, 4.69], [0.467, 3.836, 0.327], [10.606, 6.373, 8.294], [1.804, 9.177, 8.733], [7.407, 1.851, 3.0], [10.184, 4.117, 4.718], [7.09, 8.863, 9.494], [1.487, 7.06, 5.586], [4.428, 2.551, 9.635], [0.388, 2.41, 2.911], [2.629, 6.439, 0.054], [1.371, 1.997, 5.316], [9.379, 1.264, 5.568], [1.093, 4.813, 2.706], [10.015, 9.208, 8.433], [9.637, 7.129, 2.61], [5.417, 2.104, 5.138], [7.031, 7.093, 4.2], [4.458, 9.485, 0.125], [3.439, 8.206, 3.776], [5.783, 4.535, 8.257], [7.099, 9.79, 1.027], [4.974, 5.057, 2.666], [6.285, 4.298, 0.025], [9.701, 0.741, 9.225], [3.024, 2.722, 3.482], [2.618, 4.304, 8.633], [1.576, 9.195, 0.363], [7.504, 6.9, 0.723], [7.992, 5.975, 8.606], [4.71, 6.651, 6.003], [4.455, 8.862, 8.376], [5.546, 0.29, 8.955], [2.378, 9.713, 5.978], [1.494, 7.764, 2.407], [6.929, 8.236, 6.612], [6.059, 1.292, 0.685], [1.165, 4.443, 6.291], [8.764, 1.608, 0.621], [10.464, 9.497, 3.044], [8.808, 4.123, 10.794], [9.917, 9.415, 0.147], [3.145, 4.019, 0.939], [4.823, 10.544, 3.31], [7.705, 10.766, 7.629], [8.067, 4.388, 2.485]], "Ta": [[7.359, 4.329, 9.323], [6.12, 8.162, 0.351], [10.772, 8.333, 1.5], [4.376, 0.92, 10.461], [6.227, 9.529, 7.725], [1.223, 3.745, 4.37]], "Y": [[10.873, 0.616, 4.047], [1.043, 5.378, 9.682], [1.72, 2.604, 7.512], [6.879, 5.98, 6.434], [5.402, 2.373, 7.469], [3.487, 0.856, 4.772], [4.215, 4.78, 10.093], [3.198, 9.702, 1.951], [0.614, 8.082, 7.295], [7.703, 0.214, 10.066], [10.05, 5.106, 1.719], [8.184, 3.078, 4.713], [8.949, 8.252, 4.456], [5.388, 8.552, 4.705], [2.94, 5.954, 2.309], [9.07, 7.599, 9.63]], "Zr": [[10.013, 4.979, 6.769], [1.897, 2.605, 1.453], [6.705, 5.996, 2.624], [4.646, 3.867, 4.444], [9.746, 0.04, 7.159], [3.203, 10.356, 7.65], [6.656, 0.008, 2.651], [3.16, 8.065, 9.879], [1.607, 8.648, 4.376], [7.385, 2.878, 1.187], [10.112, 2.54, 10.19], [3.023, 5.741, 6.578], [0.583, 10.496, 9.829]]}}, "structure_relaxed_by_dft": {"cubic_cell_side_angstrom": 10.886, "positions_angstrom": {"O": [[2.826, 5.033, 4.463], [10.501, 9.52, 5.683], [8.197, 4.016, 6.813], [0.813, 0.504, 7.77], [2.478, 6.841, 8.247], [9.196, 6.585, 5.946], [5.062, 10.216, 6.293], [3.27, 1.0, 1.169], [5.382, 7.685, 2.07], [0.759, 1.35, 0.036], [7.487, 2.437, 9.043], [3.498, 1.34, 7.011], [5.022, 6.982, 10.171], [10.565, 6.759, 0.228], [4.004, 3.882, 6.383], [2.783, 0.343, 9.523], [7.389, 9.763, 4.03], [10.675, 3.563, 8.475], [1.948, 10.597, 3.54], [6.547, 4.597, 4.671], [0.462, 3.843, 0.339], [10.588, 6.357, 8.286], [1.788, 9.155, 8.729], [7.404, 1.859, 2.981], [10.158, 4.08, 4.726], [7.062, 8.843, 9.48], [1.475, 7.029, 5.572], [4.403, 2.539, 9.616], [0.398, 2.398, 2.912], [2.622, 6.439, 0.061], [1.38, 1.993, 5.315], [9.357, 1.258, 5.558], [1.087, 4.806, 2.708], [9.985, 9.186, 8.399], [9.621, 7.13, 2.613], [5.452, 2.106, 5.126], [7.02, 7.087, 4.206], [4.452, 9.488, 0.124], [3.426, 8.177, 3.764], [5.764, 4.529, 8.238], [7.091, 9.775, 1.032], [4.966, 5.036, 2.653], [6.282, 4.29, 10.885], [9.703, 0.751, 9.198], [3.027, 2.721, 3.48], [2.62, 4.316, 8.607], [1.547, 9.193, 0.381], [7.5, 6.887, 0.714], [7.966, 5.986, 8.572], [4.694, 6.619, 5.983], [4.448, 8.846, 8.355], [5.536, 0.281, 8.945], [2.374, 9.658, 5.976], [1.488, 7.753, 2.4], [6.922, 8.229, 6.59], [6.046, 1.287, 0.688], [1.168, 4.44, 6.285], [8.761, 1.615, 0.614], [10.452, 9.497, 3.025], [8.795, 4.138, 10.745], [9.882, 9.429, 0.135], [3.133, 4.016, 0.936], [4.81, 10.519, 3.314], [7.7, 10.757, 7.628], [8.055, 4.386, 2.466]], "Ta": [[7.367, 4.31, 9.263], [6.12, 8.154, 0.354], [10.755, 8.343, 1.476], [4.369, 0.904, 10.456], [6.217, 9.527, 7.707], [1.222, 3.738, 4.371]], "Y": [[10.853, 0.608, 4.05], [1.041, 5.372, 9.678], [1.732, 2.595, 7.507], [6.866, 5.983, 6.421], [5.403, 2.362, 7.463], [3.496, 0.854, 4.767], [4.221, 4.77, 10.081], [3.187, 9.669, 1.961], [0.616, 8.063, 7.28], [7.708, 0.203, 10.054], [10.03, 5.114, 1.729], [8.139, 3.046, 4.723], [8.932, 8.24, 4.45], [5.372, 8.541, 4.687], [2.933, 5.96, 2.317], [9.049, 7.581, 9.605]], "Zr": [[9.997, 4.959, 6.764], [1.898, 2.6, 1.459], [6.695, 5.984, 2.632], [4.642, 3.871, 4.443], [9.732, 0.035, 7.149], [3.183, 10.336, 7.635], [6.639, 0.023, 2.649], [3.164, 8.05, 9.854], [1.58, 8.62, 4.366], [7.367, 2.89, 1.165], [10.102, 2.546, 10.176], [3.007, 5.717, 6.584], [0.589, 10.494, 9.815]]}}, "run_times": ["melt and quench on the learned potential PET-MAD-S 1.6 (with VASP's single points, to correct its pressure), 6 runs (98 to 101 atoms): 6,277 to 9,563 s each on 4 vCPUs (AMD EPYC).", "r²SCAN+rVV10 relaxation in VASP, 6 runs (98 to 101 atoms): 315 to 817 s each on 16 vCPUs (AMD EPYC, Intel Xeon).", "r²SCAN response to a field in VASP, 4 runs (98 to 101 atoms): 1,273 to 3,296 s each on 16 vCPUs (AMD EPYC, Intel Xeon).", "r²SCAN+rVV10 force constants in VASP, 4 runs (98 to 101 atoms): 484 to 949 s each on 16 vCPUs (AMD EPYC).", "r²SCAN+rVV10 elastic constants in VASP, 6 runs (98 to 101 atoms): 703 to 3,367 s each on 16 vCPUs (AMD EPYC, Intel Xeon).", "HSE06 levels in VASP, 4 runs (98 to 101 atoms): 220 to 342 s each on 16 vCPUs (AMD EPYC, Intel Xeon).", "r²SCAN optical spectrum in VASP, 4 runs (98 to 101 atoms): 616 to 1,073 s each on 16 vCPUs (AMD EPYC, Intel Xeon)."]}